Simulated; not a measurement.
{"formula": "Pt2CuIn", "space_group": "P4/mmm", "property": "Bader charges", "method": {"name": "r²SCAN, with Bader's analysis of the density", "program": "our DFT code", "known_error": "In our tests on over 100 crystals, our DFT code's and VASP's mean charges of an element differed by 0.01 e in the median, and by about 0.3 e at most, in perchlorates, where our DFT code's match a calculation with all the electrons."}, "notes": ["A Bader charge is not an oxidation state: in a salt it's usually smaller, and in an alloy it also counts how the atoms share the space.", "Our own script averages the atoms' charges, and gives any maximum of the density on a bond between two like atoms of a non-metal or metalloid to those atoms.", "Electrons between the atoms, as in an electride, count as an atom's unless the density has a maximum there.", "The values leave out spin–orbit coupling.", "The remaining notes are on the crystal's structure and ground state.", "A real form can lie above another if it is made at high pressure or temperature. DFT can also misrank two forms, as r²SCAN puts rutile above anatase, and hcp Co above bcc."], "caution": "The crystal's structure or ground state is in some doubt; see the notes after the results.", "structure": {"cell": {"a": 4.041, "c": 3.775}, "sites": [["Pt", "2e", 0, 0.5, 0.5], ["Cu", "1a", 0, 0, 0], ["In", "1c", 0.5, 0.5, 0]], "relaxed_in": "r²SCAN", "starting_structure": "a calculated one from the Materials Project"}, "values": {"mean_charges_e": {"Pt": -0.65, "Cu": 0.3, "In": 0.99}, "mean_basin_volumes_Å3": {"Pt": 18.6, "Cu": 11.2, "In": 13.3}}, "ground_state": {"method": "r²SCAN", "program": "our DFT code", "energy_above_hull_meV_per_atom": 9, "magnetic_order": "none"}, "notes_on_the_results": {"notes": ["The remaining notes are on the crystal's structure and ground state.", "The crystal lies 9 meV per atom above another structure of this formula, one from OQMD in space group I4/mmm."]}, "run_times": {"this_property": ["Our DFT code, r²SCAN single point with Bader charges (4 atoms, 3,528 k-points): 17 s on 4 vCPUs (AMD EPYC)."]}}